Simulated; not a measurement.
{"formula": "CsCdAsO4", "space_group": "P2_1/m", "property": "lattice thermal conductivity", "of": {"temperature_K": 600}, "method": {"name": "the phonons' Boltzmann equation with three-phonon, four-phonon and isotope scattering, and wave-like tunnelling between branches, on forces from r²SCAN", "program": "The DFT code, phono3py 4.13 and FourPhonon 1.3, with our own scripts for the force constants", "known_error": "In our tests near 300 K, some in PBEsol, crystals that were too anharmonic for this method or had imaginary modes came out at 0.3 to 4 times the measured value."}, "notes": ["The crystal is taken as perfectly ordered, and any mixing of its elements on one kind of site, as in a solid solution, would usually lower the conductivity, and greatly if their masses differ widely.", "An element's sites are numbered in the order in which the structure lists them.", "Wavevectors q are in the reciprocal axes of the conventional cell.", "The remaining notes are on the crystal's structure and ground state.", "The gap in r²SCAN is typically 20 to 30% too narrow, by our tests."], "caution": "Some of these results are doubtful; see the notes after them.", "values": {"conductivity_W_per_m_K": null}, "structure": {"cell": {"a": 5.693, "b": 5.955, "c": 7.877, "beta": 107.77}, "sites": [["Cs", "2e", 0.2063, 0.25, 0.4381], ["Cd", "2e", 0.2983, 0.25, 0.9652], ["As", "2e", 0.7503, 0.25, 0.8534], ["O", "2e", 0.9164, 0.25, 0.7087], ["O", "2e", 0.9547, 0.25, 0.0592], ["O", "4f", 0.4508, 0.5291, 0.1735]], "relaxed_in": "r²SCAN", "starting_structure": "a calculated one from the Alexandria database"}, "ground_state": {"method": "r²SCAN", "program": "dft", "energy_above_hull_meV_per_atom": 23, "magnetic_order": "none"}, "notes_on_the_results": {"notes": ["The conductivity isn't settled, since at 600 K the calculated widths of its phonons are on average 20.7% of their frequencies, counting none as over 100%, and we trust this perturbation theory only up to 8%. Without four-phonon scattering, whose calculated rates are unsure once they are so high, the mean width would be 11.4%. The fitted force constants give no imaginary phonon.", "The solution itself came to 0.72 W/(m K), as a mean over directions. That and the figures below may be far off, and count as no values. In our tests, crystals that were too anharmonic mostly came out at 0.4 to 0.9 times their measured conductivities, but CuI at 4 times. The force constants were fitted to the forces in 100 randomly displaced supercells, with Born charges found by perturbation theory with r²SCAN.", "By direction, the solution came to 0.79 W/(m K) along a, 0.79 along b and 0.62 along c, and its principal values are 0.55, 0.79 and 0.81. The lowest lies 14° from the normal to a and b.", "The heat capacity is 2.12 MJ/(m³ K). In displacements as large as classical thermal motion's, the cubic forces are 24% of the harmonic ones. The strongest bonds set that figure, which says little of a loosely held atom. Over all the modes, most of which carry little heat, the phonons' widths are on average 20.7% of their frequencies, and would be 11.4% without four-phonon scattering. Four-phonon collisions make 28% of the scattering of those that carry the heat.", "Half of the heat is carried by phonons below 32 cm⁻¹, and nine tenths below 350, in a spectrum that reaches 869 and whose widest gap runs from 486 to 727. Half is carried by free paths of over 3.3 nm, in modes that hold 1.2% of the heat capacity. Half is carried by phonons that are faster than 1.7 km/s, and half by those that live longer than 1.8 ps. These medians follow whichever modes still carry the heat, so more scattering can raise them.", "By frequency, in steps of 50 cm⁻¹ from zero, the shares of the heat are 68, 18, 2, 1, 1, 0, 1, 3 and 3%, with 5% above 450. By branch, counted from the lowest at each wavevector, the first 6 carry 23, 23, 20, 6, 3 and 3%, and the other 36 together 21%.", "These are the 8 modes with the largest shares of the heat on this mesh of 567 wavevectors, each with its number of equivalent wavevectors, its frequency, speed and lifetime, and their joint share: branch 3 at q = (0, 0, 1/7), ×2, 23 cm⁻¹, 3.5 km/s, 6.9 ps, 2.6%; branch 3 at q = (0, 1/9, 1/7), ×4, 27 cm⁻¹, 3.0 km/s, 4.4 ps, 2.1%; branch 3 at q = (0, 1/9, 0), ×2, 21 cm⁻¹, 3.2 km/s, 6.0 ps, 1.9%; branch 2 at q = (1/9, 0, −1/7), ×2, 15 cm⁻¹, 2.5 km/s, 8.6 ps, 1.8%; branch 3 at q = (1/9, 0, 0), ×2, 25 cm⁻¹, 3.3 km/s, 4.5 ps, 1.6%; branch 2 at q = (1/9, 0, 0), ×2, 10 cm⁻¹, 2.4 km/s, 8.3 ps, 1.6%; branch 1 at q = (1/9, 1/9, −1/7), ×4, 16 cm⁻¹, 2.0 km/s, 7.0 ps, 1.6%; branch 2 at q = (1/9, 1/9, 0), ×4, 20 cm⁻¹, 2.2 km/s, 5.2 ps, 1.5%. The modes nearest Γ also stand for the longer waves that the mesh misses, so their shares, and those of the lowest frequencies, depend on the mesh. The four-phonon rates are sampled at random, so the lifetime and share of a mode that is scattered mostly that way can be far off.", "It would be 22% higher without four-phonon scattering, the same with one isotope of each element, and the same by relaxation times, which treat every collision as resisting the flow. Tunnelling between modes gives 54% of it, or 0.39 W/(m K), which is left out of the shares of the heat above. Our own correction for the longest sound waves, which phono3py's mesh samples poorly, gives 6% of the conductivity. In grains of 100 nm, whose walls scatter every phonon, it is 0.69 W/(m K), or 96% as much. That includes 0.39 W/(m K) of tunnelling, which was calculated again with the walls' scattering added to the modes' widths. Of the heat in those grains, tunnelling aside, half is carried below 34 cm⁻¹ and nine tenths below 363, and the lowest three branches carry 63%. With tunnelling, the conductivity within such a grain is 0.78 W/(m K) along a, 0.76 along b and 0.59 along c. Tunnelling isn't calculated again for the mean values without four-phonon scattering and with one isotope of each element, but is held at 0.39 W/(m K).", "By the fitted force constants, the lowest optical mode at Γ is 44 cm⁻¹, moving the atoms mostly along a, with 64% of its kinetic energy on Cs and 19% on Cd; and the lowest mode of the waves that double the cell, at q = (1/2, 0, 0), is 23 cm⁻¹, moving the atoms mostly along b, with 38% of its kinetic energy on Cs, 30% on As and 26% on O (12% on O3 and 11% on O2). Under 40 cm⁻¹ the fit can be off by tens of cm⁻¹, and can hide a weak instability. A mode can be low because its atoms are heavy, so these shares needn't show which atom is held most loosely.", "At 600 K its phonons are strongly damped. Heat then also shifts their frequencies, which is left out, and can change the value by a third or more.", "A separate calculation of its harmonic spectrum, by frozen waves, found no imaginary mode at its own wavevectors.", "The remaining notes are on the crystal's structure and ground state.", "The crystal lies 23 meV per atom above another structure of this formula, one built by analogy with a form of KCdAsO₄, in space group R-3."]}, "run_times": {"this_property": ["Drawing of randomly displaced supercells: 2 s on 4 vCPUs (AMD EPYC).", "r²SCAN single point, 46 runs: from 12 s (42 atoms, 4 k-points) to 35 s (42 atoms, 2×2×2 k-mesh) on 4 vCPUs (Intel Xeon), summing to 18 min.", "r²SCAN single point, 58 runs: from 8 s (56 atoms, 6 k-points) to 29 s (70 atoms, 6 k-points) on 16 vCPUs (Intel Xeon), summing to 16 min.", "r²SCAN DFPT permittivity and Born charges with their ground state (14 atoms, 36 k-points, further k-points of its own for the field's response): 16 s on 16 vCPUs (Intel Xeon).", "phono3py and FourPhonon, phonon Boltzmann transport with three-phonon scattering and randomly sampled four-phonon processes, after a fit of force constants to given forces (14 atoms, 567 three-phonon q-points): 5.5 min on 16 vCPUs (AMD EPYC).", "Together these used 7.0 vCPU-hours."]}}